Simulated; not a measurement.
{"formula": "Cs2LiScSb2", "space_group": "Ibam", "property": "electric field gradients and quadrupole couplings", "method": {"name": "r²SCAN+rVV10", "program": "dft", "known_error": "In our tests on 74 crystals, 83 quadrupole couplings of various elements lay typically 10% from the measured ones, and within 25% four times in five, though small ones can be far off."}, "notes": ["The gradients are for atoms at rest. Vzz is the tensor's principal value of largest size. A coupling is the size of eQVzz/h, for the isotope's tabulated quadrupole moment Q (Stone, IAEA, INDC(NDS)-0833, 2021).", "Spin–orbit coupling is left out, which can move the gradients at and beside Sb. In our tests it moved some heavy elements' by next to nothing, and Bi's in Bi₂Se₃ by over half.", "The remaining notes are on the crystal's structure and ground state.", "Without spin–orbit coupling, a narrow gap in r²SCAN+rVV10 of a compound of Sb, Te, Hg or Tl can be too wide as well as too narrow."], "caution": "Some of these results are doubtful; see the notes after them.", "values": {"sites": {"Cs": {"Vzz_1e21_V_per_m2": -1.08, "asymmetry": 0.6, "isotope": "133Cs", "quadrupole_coupling_size_MHz": 0.089, "highest_NQR_line_MHz": 0.018}, "Li": {"Vzz_1e21_V_per_m2": 0.084, "asymmetry": 0.62, "isotope": "7Li", "quadrupole_coupling_size_MHz": 0.082, "highest_NQR_line_MHz": 0.043}, "Sc": {"Vzz_1e21_V_per_m2": 2.39, "asymmetry": 0.89, "isotope": "45Sc", "quadrupole_coupling_size_MHz": 12.7, "highest_NQR_line_MHz": 2.49}, "Sb": {"Vzz_1e21_V_per_m2": 9.67, "asymmetry": 0.25, "Vzz_axis": "at 90° to its shortest bond (to Sc)", "isotope": "121Sb", "quadrupole_coupling_size_MHz": 127, "highest_NQR_line_MHz": 37.6}}}, "structure": {"cell": {"a": 7.145, "b": 17.103, "c": 7.164}, "sites": [["Cs", "8j", 0.2228, 0.1791, 0], ["Li", "4a", 0, 0, 0.25], ["Sc", "4b", 0.5, 0, 0.25], ["Sb", "8j", 0.2362, 0.414, 0]], "relaxed_in": "r²SCAN+rVV10", "starting_structure": "a guess, made by putting other elements into another crystal's structure, and relaxing or resizing it with learned potentials"}, "ground_state": {"method": "r²SCAN+rVV10", "program": "dft", "energy_above_hull_meV_per_atom": 0, "magnetic_order": "none"}, "notes_on_the_results": {"notes": ["By Löwdin's projections, Sb's p orbital along the axis of Vzz holds 1.39 electrons, and the two across it 1.40 each on average. These counts move charge from anions to cations, so they compare only between sites with like neighbours, and to about 0.03 electron. In our tests an imbalance of under 0.2 electron followed the gradient poorly.", "Where the asymmetry is near 1, Vzz's sign and axis say little."]}, "run_times": {"this_property": ["r²SCAN+rVV10 single point with electric field gradients (12 atoms, 120 k-points): 24 s on 4 vCPUs (AMD EPYC).", "r²SCAN+rVV10 single point (12 atoms, 120 k-points): 32 s on 4 vCPUs (AMD EPYC).", "Together these used 3.7 vCPU-minutes."]}}